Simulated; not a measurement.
{"formula": "ZrS2", "space_group": "R-3m", "property": "point defect", "of": {"defect": "Sc on Zr's site"}, "method": {"name": "HSE06 supercell at one k-point, with the atoms held where r²SCAN+rVV10 left them after a search in PBEsol, and corrected for its size", "program": "VASP 6.6.1, with our DFT code for the band gap and the permittivities, and pydefect 0.10.1 for the correction"}, "notes": ["Charges from +1 to −1 were calculated, in a supercell of 48 atoms whose images lie 9.7 Å apart. There, at one mean-value k-point, away from Γ, VASP relaxed nine defect structures with PBEsol, and then, with r²SCAN+rVV10, the best at each charge that the defect held. A relaxation stops, often at its first step in the second functional, once it is predicted to gain under 4 meV more in the first or 8 meV in the second, and that gain is counted. One that runs out of steps may have up to 50 meV left. The size correction (after Kumagai and Oba) uses a static permittivity of 6 to 43 by axis.", "Where Sc has a partly filled d or f shell, its levels are less sure, since its structures and spins come from semilocal functionals, and a hybrid too can misplace such a shell.", "This Sc has no valence electron left to give once the defect's charge is −1, so at +1 the further holes are on the host's atoms. Only the nearest neighbours are listed, so longer bonds may be left out.", "The remaining notes are on the crystal's structure and ground state.", "The gap in r²SCAN+rVV10 is typically 20 to 30% too narrow, by our tests."], "caution": "Some of these results are doubtful; see the notes after them.", "values": {"host_band_gap_eV": 1.63, "stable_charges": [1, 0, -1], "transition_levels": [{"charges": "+1/0", "above_valence_band_eV": null, "below_conduction_band_eV": null}, {"charges": "0/-1", "above_valence_band_eV": null, "below_conduction_band_eV": null}]}, "structure": {"cell": {"a": 3.676, "c": 35.553}, "sites": [["Zr", "6c", 0, 0, 0.0824], ["S", "6c", 0, 0, 0.2104], ["S", "6c", 0, 0, 0.3752]], "relaxed_in": "r²SCAN+rVV10", "starting_structure": "a calculated one from the Alexandria database"}, "ground_state": {"method": "r²SCAN+rVV10", "program": "our DFT code", "energy_above_hull_meV_per_atom": 0, "magnetic_order": "none"}, "notes_on_the_results": {"notes": ["VASP then ran HSE06 on three of the defect's structures and on the perfect cell, with the atoms held. Those are the states that were stable in r²SCAN or might become so, with any other spin that lay lowest in PBEsol but that neither of the two could hold, and the hybrid hasn't tested any other charge. The valence-band top is the perfect cell's highest level, moved by r²SCAN's step from its k-point to the true top, and the gap of 1.6 eV is HSE06's by our DFT code.", "A carrier is widely spread in the hybrid. In so small a cell its exchange with itself and the size correction then make its level too deep, so that isn't settled. In our tests such acceptors came out 0.15 to 0.35 eV deeper than measured.", "As the Fermi level rises through the gap, the defect's charge goes from +1 to 0, then −1. (+1/0) isn't settled, and came out 0.00 eV above the valence-band top and 1.63 eV below the conduction-band bottom. (0/−1) isn't settled, and came out 0.15 eV above the valence-band top and 1.48 eV below the conduction-band bottom.", "Counting from the valence-band top, the study from r²SCAN+rVV10's energies, in the same gap, has (0/−1) shallow, about 0.024 eV from the valence-band top by a hydrogen-like model.", "At a charge of −1, it has 6 S at 2.58 Å, where Zr had 6 S at 2.57 Å. At a charge of 0, with one unpaired electron, it has 6 S at 2.58 Å, where Zr had 6 S at 2.57 Å. At a charge of +1, it has 6 S at 2.43 to 2.65 Å, where Zr had 6 S at 2.57 Å, and lies 0.4 Å off the site, and two S have formed a bond of 2.21 Å.", "At a charge of 0 a carrier has a wide orbital, which in so small a cell gains up to 0.12 eV too much by exchange with itself, so it may be bound that much less."], "on_the_method": {"known_error": "Only two deep acceptors' levels were checked, which were 0.06 and 0.13 eV deeper than measured."}}, "run_times": {"this_property": ["Our DFT code, r²SCAN single point, 2 runs (6 atoms): 6 s (100 k-points) and 7 s (338 k-points) on 4 vCPUs (AMD EPYC).", "Our DFT code, r²SCAN single point with band energies, 3 runs (6 atoms, 100 k-points): from 5 s (bands at 8 k-points) to 9 s (bands at 61 k-points) on 4 vCPUs (AMD EPYC), summing to 20 s.", "Our DFT code, HSE06 single point with band energies, 2 runs (6 atoms, 121 k-points): 61 s (bands at 1 k-point) and 64 s (bands at 2 k-points) on 16 vCPUs (Intel Xeon).", "Our DFT code, r²SCAN single point with band energies (6 atoms, 128 k-points, bands at 4 k-points): 9 s on 4 vCPUs (Intel Xeon).", "Our DFT code, r²SCAN DFPT Γ-point phonons, permittivity and Born charges with their ground state (6 atoms, 121 k-points, 392-point k-mesh for the density and further k-points of its own for the field's response): 33 s on 16 vCPUs (Intel Xeon).", "pydefect, finite-size charge corrections, 14 runs: 2 s each on 4 vCPUs (Intel Xeon), summing to 28 s.", "Its runs, timed or not, include those on the perfect crystal, and the semilocal search for the defect's structures."]}}